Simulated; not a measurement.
{"formula": "Na2WCl6", "space_group": "P2_1/c", "property": "electric field gradients and quadrupole couplings", "method": {"name": "r²SCAN+U+rVV10 (U = 3 eV on W)", "program": "dft", "known_error": "In our tests on 74 crystals, none a known magnet or with a U, 83 quadrupole couplings lay typically 10% from the measured ones, but small ones can be far off, and in four salts with nearly degenerate d orbitals Fe's Mössbauer splittings were mostly 1.6 to 3 times too large."}, "notes": ["The gradients are for atoms at rest. Vzz is the tensor's principal value of largest size. A coupling is the size of eQVzz/h, for the isotope's tabulated quadrupole moment Q (Stone, IAEA, INDC(NDS)-0833, 2021). A site's number counts its element's sites in the structure's order.", "Spin–orbit coupling is left out, which can move the gradients at and beside W. In our tests it moved some heavy elements' by next to nothing, and Bi's in Bi₂Se₃ by over half.", "We haven't compared a gradient at W with measurement, so the known error doesn't cover it.", "The gradients are those of the magnetic state, whose order, uneven filling of the orbitals or slight distortion can give a site a gradient or an asymmetry that the structure's symmetry forbids. Where it makes a site's atoms differ, the largest is given. An NQR line leaves out the hyperfine field of that order, which would split it.", "The remaining notes are on the crystal's structure and ground state.", "The magnetic orders were compared without spin–orbit coupling, which is strong on W, and can change which is lowest.", "r²SCAN+U+rVV10 can choose the wrong magnetic order, or give one to a crystal that really has none."], "caution": "The crystal's structure or ground state is in some doubt; see the notes after the results.", "values": {"sites": {"Na": {"Vzz_1e21_V_per_m2": 0.39, "asymmetry": 0.5, "isotope": "23Na", "quadrupole_coupling_size_MHz": 0.97, "highest_NQR_line_MHz": 0.505}, "W": {"Vzz_1e21_V_per_m2": -24.1, "asymmetry": 0.06}, "Cl1": {"Vzz_1e21_V_per_m2": 11.0, "asymmetry": 0.14, "Vzz_axis": "towards a neighbouring W", "isotope": "35Cl", "quadrupole_coupling_size_MHz": 21.8, "highest_NQR_line_MHz": 10.9}, "Cl2": {"Vzz_1e21_V_per_m2": 12.1, "asymmetry": 0.3, "Vzz_axis": "towards a neighbouring W", "isotope": "35Cl", "quadrupole_coupling_size_MHz": 23.8, "highest_NQR_line_MHz": 12.1}, "Cl3": {"Vzz_1e21_V_per_m2": 12.0, "asymmetry": 0.16, "Vzz_axis": "towards a neighbouring W", "isotope": "35Cl", "quadrupole_coupling_size_MHz": 23.7, "highest_NQR_line_MHz": 11.9}}}, "structure": {"cell": {"a": 6.541, "b": 6.872, "c": 10.983, "beta": 121.02}, "sites": [["Na", "4e", 0.3221, 0.1047, 0.7768], ["W", "2a", 0, 0, 0], ["Cl", "4e", 0.0938, 0.0341, 0.239], ["Cl", "4e", 0.2239, 0.7059, 0.0614], ["Cl", "4e", 0.3585, 0.1859, 0.0598]], "relaxed_in": "r²SCAN+U+rVV10 (U = 3 eV on W)", "starting_structure": "a calculated one from the Alexandria database"}, "ground_state": {"method": "r²SCAN+U+rVV10", "program": "dft", "energy_above_hull_meV_per_atom": 0, "magnetic_order": "antiferromagnetic"}, "notes_on_the_results": {"notes": ["By Löwdin's projections, Cl1's p orbital along the axis of Vzz holds 1.69 electrons, and the two across it 1.89 each on average; Cl2's p orbital along the axis of Vzz holds 1.69 electrons, and the two across it 1.89 each on average; Cl3's p orbital along the axis of Vzz holds 1.70 electrons, and the two across it 1.92 each on average. These counts move charge from anions to cations, so they compare only between sites with like neighbours, and to about 0.03 electron. In our tests such counts followed large changes of a gradient, but not always those of about 10%.", "The remaining notes are on the crystal's structure and ground state.", "The electrons with a U may settle in several states, and this is the lowest that a search found in this cell.", "The gap in r²SCAN+U+rVV10 may be too narrow, but a U on Mo or W can also open a gap in a crystal that is really a metal."]}, "run_times": {"this_property": ["r²SCAN+U+rVV10 single point with electric field gradients (36 atoms, 48 k-points, spin-polarised): 35 s on 16 vCPUs (AMD EPYC).", "r²SCAN+U+rVV10 single point (36 atoms, 48 k-points, spin-polarised): 56 s on 16 vCPUs (AMD EPYC).", "Together these used 24 vCPU-minutes."]}}